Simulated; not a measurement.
{"formula": "TaNbWRu", "space_group": "F-43m", "property": "optical response and colour of a metal", "method": {"name": "r²SCAN", "program": "dft", "known_error": "In our tests on 21 metals, its reflectance near 633 nm missed the measured one by 4 percentage points in the median, but by 19 to 28 in copper, TiN and AuAl₂, and in an earlier test by 38 in VN."}, "notes": ["The spectrum is that of independent particles, without local fields or spin–orbit coupling. The free electrons' damping isn't calculated, but taken as 0.1 eV. The transitions between bands are smeared by 0.1 eV, and their lifetimes, which would smooth peaks and dips, are left out.", "A reflectance is a flat surface's at normal incidence, and the colour is that of its mirror reflection in daylight. They and ε are means over polarisations. The film is free-standing and has that mean ε, and the sunlight is AM1.5G. The sphere is far smaller than the wavelength, and a value for a range is a mean over photon energy.", "The lowest plasmon is taken as the first energy at which ε₁ rises through zero with an ε₂ under 2, or under 5 if that zero is sharp. The strongest peak of energy loss can lie far higher. Over 8 eV ε₁ often grazes zero, so the plasmon can be many eV wide, and another zero could have counted. Its energy hasn't been tested against measurement."], "structure": {"cell": {"a": 6.383}, "sites": [["Ta", "4a", 0, 0, 0], ["Nb", "4b", 0.5, 0.5, 0.5], ["W", "4c", 0.25, 0.25, 0.25], ["Ru", "4d", 0.75, 0.75, 0.75]], "relaxed_in": "r²SCAN", "starting_structure": "a calculated one from the Alexandria database"}, "values": {"unscreened_plasma_energy_of_free_electrons_eV": 3.97, "lowest_plasmon_eV": 15.66, "interband_onset_eV": null, "reflectance_percent": {"450 nm": 60, "550 nm": 64, "633 nm": 70, "650 nm": 71}, "permittivity_at_633_nm": {"ε1": -11, "ε2": 49}, "interband_ε2": {"0.5 eV": 26, "0.75 eV": 50, "1 eV": 51, "1.25 eV": 49, "1.5 eV": 49, "2 eV": 45, "3 eV": 26, "5 eV": 16}, "plasmonic_quality_−ε1/ε2_at_633_nm": 0.23, "colour_CIELAB": {"L*": 84, "a*": 3, "b*": 5, "C*": 6}, "sunlight_absorbed_by_an_opaque_piece_percent": 36, "daylight_through_a_10_nm_film_percent": 12, "absorption_of_a_small_sphere_in_water_um2_per_um3": {"400 to 700 nm": 8.3, "700 to 1350 nm": 2.2}, "mean_interband_ε2_from_800_to_2500_nm": 47}, "ground_state": {"method": "r²SCAN", "program": "dft", "energy_above_hull_meV_per_atom": 11, "magnetic_order": "none"}, "notes_on_the_results": {"notes": ["The mean ε₁ first rises through zero at 0.47 eV, but with an ε₂ of 39 that is too damped to count as a plasmon. The lowest zero that is sharp, or has little loss, is the plasmon at 15.66 eV.", "Up to 8 eV, the mean ε₂ of the transitions between bands has local peaks of 62 at 0.9 eV, 72 at 1.8 eV and 19 at 4.6 eV. It is already over 1 at 0.3 eV, the lowest energy that is looked at, so no onset is given. A clear window, in which it stays under 1 just above the plasmon, is looked for only where the plasmon lies under 5 eV.", "The absorption of a small sphere of it in water has no strong, clear peak between 0.5 and 5 eV, but rises to 33 μm² per μm³ by 5 eV. The sphere's plasmon needs ε₁ near −3.5 and a small ε₂."]}, "run_times": {"this_property": ["r²SCAN single point with independent-particle optics (4 atoms, 1,024 k-points, 70 bands, k·p interpolation between the k-points): 50 s on 4 vCPUs (Intel Xeon)."]}}